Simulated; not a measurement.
{"formula": "Na2GaAlO4", "space_group": "I-4", "property": "spin–orbit splittings at the band edges", "method": {"name": "r²SCAN with spin–orbit coupling", "program": "dft", "known_error": "In our tests on 11 semiconductors with no atom heavier than tellurium, r²SCAN's split-off energies were typically 5% under the measured ones (in Carrier and Wei, arXiv:cond-mat/0403409), while its gaps are usually too narrow, and its spin splittings have had only one test against measurement (Sakano et al., arXiv:1205.3005)."}, "notes": ["The bands, and so the gap, were made self-consistent with spin–orbit coupling, with no atom moved.", "Coordinates of k are in the reciprocal axes of the conventional cell.", "The remaining notes are on the crystal's structure and ground state.", "The gap in r²SCAN is typically 20 to 30% too narrow, by our tests."], "structure": {"cell": {"a": 5.093, "c": 7.699}, "sites": [["Na", "2a", 0, 0, 0], ["Na", "2c", 0, 0.5, 0.25], ["Ga", "2b", 0, 0, 0.5], ["Al", "2d", 0, 0.5, 0.75], ["O", "8g", 0.1658, 0.2574, 0.6282]], "relaxed_in": "r²SCAN", "starting_structure": "a calculated one from the Alexandria database"}, "values": {"r²SCAN_gap_without_the_coupling_eV": 4.21, "r²SCAN_gap_with_the_coupling_eV": 4.21, "valence_top_at": "zone-boundary point k = (0.5, 0, 0.5)", "conduction_bottom_at": "Γ", "valence_spin_splitting_meV": 0, "valence_spin_splitting_coefficient_α_eV_Å": "under 0.05", "conduction_spin_splitting_meV": 0, "conduction_spin_splitting_coefficient_α_eV_Å": "under 0.05"}, "ground_state": {"method": "r²SCAN", "program": "dft", "energy_above_hull_meV_per_atom": 13, "magnetic_order": "none"}, "notes_on_the_results": {"notes": ["Without the coupling, neither edge is a threefold level that lies clear of the other bands, so no split-off energy is given.", "Spins at the valence edge: the band's two branches lie within 1 meV of each other. Near the zone-boundary point k = (0.5, 0, 0.5) they have no splitting that is linear in k, or one with a coefficient under 0.05 eV Å. The fit gives about 0.007, which is too small to be resolved here.", "Spins at the conduction edge: the band's two branches lie within 1 meV of each other. Near Γ they have no splitting that is linear in k, or one with a coefficient under 0.05 eV Å."]}, "run_times": {"this_property": ["r²SCAN+SOC single point with band energies (8 atoms, 5×5×5 k-mesh, with a search for the band edges over many further k-points): 10 s on 16 vCPUs (Intel Xeon)."]}}